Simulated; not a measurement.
{"formula": "CaMg9Al3", "space_group": "C2/m", "property": "relaxed structure and formation energy", "method": {"name": "r²SCAN", "program": "dft", "known_error": "On alloys and other crystals with few anions or none in our tests, it missed measured formation enthalpies by 0.05 eV per atom and volumes by 1.5% on average. Its competing phases and elements may have used any of our builds. Put on one zero, their energies agreed within 0.13 meV per atom in nine of ten, but about one magnetic run in fifty ended in another state."}, "notes": ["A learned potential took the relaxation's first steps, and DFT finished it. No distortion of lower symmetry was looked for, except any that an order of spins or orbitals brings, so the crystal may be unstable against one.", "The hull is built from a list of measured and predicted phases of these elements, in the same method. Most of those were relaxed by a learned potential and then loosely by DFT, which in a few left the potential's cell as it was.", "The states at the Fermi level are averaged over about 0.1 eV.", "A label such as Mg1 counts that element's sites, in the structure's order.", "The formation energy is relative to fcc Ca, hcp Mg and fcc Al.", "Our list of phases has no other structure of this formula, so none was compared."], "values": {"formation_energy_eV_per_atom": -0.053, "energy_above_hull_meV_per_atom": 35, "cohesive_energy_eV_per_atom": 2.23, "band_gap_eV": 0.0, "states_at_fermi_level_per_eV_per_atom": 0.4, "unenhanced_sommerfeld_coefficient_mJ_per_K2_per_mol_of_atoms": 0.94, "density_g_per_cm3": 1.96, "volume_Å3_per_atom": 22.13, "magnetic_order": "none", "dimensions_of_bonding": 3, "is_polar": false, "nearest_neighbours_Å": {"Al–Al": 2.83, "Mg–Al": 2.83, "Mg–Mg": 2.95, "Ca–Mg": 3.55}, "neighbours": {"Ca": "14 Mg at 3.55 to 3.83 Å and 6 Al (4 at 3.83 and 2 at 3.84 Å)", "Mg1": "2 Al at 2.83 Å, 8 Mg (4 at 2.95 and 4 at 3.10 Å) and 2 Ca at 3.83 Å [icosahedron]", "Mg2": "3 Al (1 at 2.88, 1 at 2.89 and 1 at 2.92 Å), 7 Mg at 2.95 to 3.28 Å and 2 Ca at 3.56 and 3.58 Å [distorted icosahedron]", "Mg3": "10 Mg at 2.98 to 3.57 Å, 3 Al (1 at 3.03, 1 at 3.05 and 1 at 3.10 Å) and 1 Ca at 3.55 Å", "Al1": "10 Mg (2 at 2.83, 4 at 2.92 and 4 at 3.10 Å) and 2 Ca at 3.84 Å [icosahedron]", "Al2": "2 Al at 2.83 Å, 8 Mg at 2.88 to 3.05 Å and 2 Ca at 3.83 Å [icosahedron]"}, "lowest_mixture_of_other_formulas": [{"formula": "Mg", "share_of_atoms": 0.577}, {"formula": "CaAl2", "space_group": "Fd-3m", "share_of_atoms": 0.231, "formation_energy_eV_per_atom": -0.363, "structure_is_from": "the Materials Project"}, {"formula": "Mg3Al2", "space_group": "P4_132", "share_of_atoms": 0.192, "formation_energy_eV_per_atom": -0.018, "structure_is_from": "OQMD"}], "energy_above_that_mixture_meV_per_atom": 35}, "structure": {"cell": {"a": 5.665, "b": 14.245, "c": 7.656, "beta": 111.38}, "sites": [["Ca", "2a", 0, 0, 0], ["Mg", "2c", 0, 0, 0.5], ["Mg", "8j", 0.1027, 0.3912, 0.2124], ["Mg", "8j", 0.1748, 0.1779, 0.3483], ["Al", "2d", 0, 0.5, 0.5], ["Al", "4e", 0.25, 0.25, 0]], "relaxed_in": "r²SCAN", "before_relaxation": {"source": "a calculated one from the Alexandria database", "space_group": "C2/m", "cell": {"a": 5.722, "b": 14.318, "c": 7.632, "beta": 110.79}, "sites": [["Ca", "2a", 0, 0, 0], ["Mg", "2c", 0, 0, 0.5], ["Mg", "8j", 0.1034, 0.3914, 0.2132], ["Mg", "8j", 0.1732, 0.1769, 0.3484], ["Al", "2d", 0, 0.5, 0.5], ["Al", "4e", 0.25, 0.25, 0]]}}, "notes_on_the_results": {"notes": ["The relaxed crystal is itself among the listed phases, one from Alexandria.", "No moments survive from a start with parallel spins."]}, "run_times": {"relaxation_and_ground_state": ["The learned potential PET-MAD, first guess at the structure, which DFT may not use (13 atoms): 10 s on 4 vCPUs (AMD EPYC).", "r²SCAN single point, 2 runs (13 atoms): 14 s (144 k-points, light settings) and 19 s (36 k-points, spin-polarised) on 4 vCPUs (AMD EPYC).", "r²SCAN single point, 2 runs (13 atoms): 12 s (144 k-points, spin-polarised, light settings) and 14 s (375 k-points) on 16 vCPUs (AMD EPYC).", "r²SCAN relaxation, 2 runs (13 atoms, 4 steps): 12 s (160 k-points) and 19 s (375 k-points) on 16 vCPUs (AMD EPYC).", "r²SCAN single point with band energies (13 atoms, 192 k-points, bands at 243 k-points): 17 s on 16 vCPUs (AMD EPYC).", "Together these used 23 vCPU-minutes."]}}